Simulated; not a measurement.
{"property": "adsorption energy", "adsorbate": "butanal", "adsorbate_name": "butanal", "adsorbate_formula": "C4H8O", "surface": "bare monoclinic WO₃(001)", "series": ["Adsorption of aldehydes and ketones on bare monoclinic WO₃(001), changing the groups on the carbonyl", "Adsorption of butanal on bare oxides, changing the oxide"], "definition": "The energy of the slab with one adsorbate, less those of the relaxed clean slab and the free adsorbate, so that a negative one means binding. It has no zero-point, thermal or spin–orbit term.", "method": "Plane-wave PAW DFT, with a dipole correction and Gaussian smearing of 0.01 eV, extrapolated to none. r²SCAN+rVV10 relaxed the slabs at a cutoff of 570 eV with a shifted 2×2 mesh. rev-vdW-DF2, RPBE-D3, HSE06-D3 and ωB97M-V are self-consistent single points on those structures, at 510 eV (570 for ωB97M-V). D3 is the dftd3 library's, with zero damping for RPBE and Becke–Johnson damping for HSE06. The free adsorbate is in a box, at Γ, relaxed from a conformer that the learned potential OrbMol chose. The DFT code's cutoffs are the middle of a smooth edge, and its single points have its search for lower electronic states. The slab's runs have no spin, and that with the adsorbate was tested for a magnetic state.", "slab": "The slab was cut from the bulk crystal, with 4 layers of octahedra, of which the lowest 2 are held. Half of the outer W keep their upright O. Its back is bare and relaxed. Its cell has 96 O and 32 W, and one adsorbate on one side, which is 0.92 per nm².", "search": "The learned potential PET-MAD with D3 and another learned potential proposed poses from 240 starts and 48 further moves. DFT took a few steps in 10 trials, and went on to relax 4. The search was for the whole molecule, and didn't look for its reactions, whose products may lie much lower. Starts were put in contact, so a barrier may lie between the gas and a structure here.", "known_errors": "Against 25 measured energies of small molecules on bare MgO, TiO₂ and ZnO, r²SCAN+rVV10 passed our check. It missed them by 0.12 eV on average (20% of their mean), always binding too strongly, and changes between like cases by 0.08 eV (23%). The other methods' errors in the energies were 9% in rev-vdW-DF2, 17% in RPBE-D3, 24% in HSE06-D3 and 19% in ωB97M-V. In 76 adsorptions of molecules on silicon and, less often, its oxide and nitride, mostly weak ones, the mean differences from our values corrected to CCSD(T) were 8% (0.05 eV) for r²SCAN+rVV10, 10% for rev-vdW-DF2, 12% for ωB97M-V, 15% for RPBE-D3 and 17% for HSE06-D3. In 70 random cases, two searches that were at least as thorough as this one differed by over 0.05 eV in five (by up to 1.2 eV, or about 50%), and in a sixth only one of them found a minimum with the molecule whole. So a lower structure is missed in a few per cent or more. In 25 cases, 1.3 to 2 times the area moved the energy by 0.02 eV on average (1%), and 0.19 at most. In 27 cases on nine crystalline faces, a slab half as thick again moved it by 0.01 eV on average (1%) and 0.08 at most, but on rutile TiO₂(110) the thickness moved it by up to 0.3 eV (12%).", "notes": ["The crystal's relaxed lattice is up to 2.5% from the measured one (Acta Cryst. B 25, 1420), and the slab's W planes lie 3 to 4% further apart than in that relaxed crystal."], "adsorption_energy_eV": {"r²SCAN+rVV10": -1.42, "rev-vdW-DF2": -1.2, "RPBE-D3": -0.92, "HSE06-D3": -1.21, "ωB97M-V": -1.39}, "agreement": "The 5 functionals agree on the sign. They span 0.50 eV, or 35% of r²SCAN+rVV10's value.", "log10_of_the_desorption_rate_per_s": {"about": "Only an estimate, which takes the binding energy for the barrier. Its prefactor of 1e16 per second is assumed, and could be off by two or three powers of ten. Each 0.1 eV of error in the energy is about another, and r²SCAN+rVV10 mostly binds too strongly, so the true rate is probably higher, and may lie outside the range. A reaction may come first.", "150 °C": {"r²SCAN+rVV10": -1, "range_over_the_functionals": [-1, 5]}, "300 °C": {"r²SCAN+rVV10": 4, "range_over_the_functionals": [4, 8]}}, "in_r²SCAN+rVV10": {"geometry": {"about": "A bond here is a distance within 0.4 Å of the sum of two covalent radii, or 0.3 Å with H.", "binding": "Its O is bonded to 1 W of the surface.", "bonds_to_the_surface": {"adsorbate O (which had bonds to 1 C) to surface W (which had bonds to 5 O)": {"ang": [2.26], "bond_index_ICOBI": [0.26]}}, "height_of_its_lowest_O_over_the_outermost_O_ang": -0.12, "its_most_changed_bonds_free_and_adsorbed_ang": {"C–C": [[1.499, 1.476], [1.518, 1.521], [1.522, 1.524]], "C–O": [[1.204, 1.226]], "C–H": [[1.115, 1.101], [1.092, 1.09], [1.099, 1.1], [1.092, 1.093]]}, "largest_move_in_the_slab_but_for_H_ang": {"O": 0.13}, "shortest_distance_to_its_periodic_images_ang": 6.27}, "parts_of_the_energy_eV": {"straining_the_slab": 0.21, "straining_the_adsorbate": 0.05, "between_its_periodic_images_without_the_slab": 0.0, "joining_the_two_in_those_shapes": -1.68}, "rVV10's_term_within_the_whole_eV": -0.35, "bader_charges_e": {"net_on_the_adsorbate's_atoms": 0.09, "at_its_closest_bonds_before_and_after": {"adsorbate O (which had bonds to 1 C)": [-1.17, -1.21], "surface W (which had bonds to 5 O)": [3.13, 3.18]}}, "dipole_of_the_free_adsorbate_debye": 2.65, "shift_of_the_vacuum_level_on_adsorption_eV": -1.09, "structure": {"about": "In Å, from the slab's nearest atom, with z along the outward normal.", "cell_ang": [[10.416, 0.0, 0.0], [-0.042, 10.416, 0.0], [0.0, 0.0, 37.0]], "adsorbate": ["C 0.04 -1.74 4.85", "C 1.11 -0.65 4.88", "C 0.57 0.72 4.47", "C 0.24 0.88 3.05", "O 0.40 -0.02 2.22", "H 0.47 -2.70 5.15", "H -0.38 -1.86 3.85", "H -0.78 -1.50 5.53", "H 1.53 -0.56 5.88", "H 1.93 -0.92 4.21", "H 1.28 1.53 4.69", "H -0.33 1.00 5.03", "H -0.17 1.85 2.72"], "nearest_atoms_of_the_slab": ["W 0.00 0.00 0.00", "O -1.14 1.42 0.50", "O 2.29 -2.66 2.34", "O -1.39 -1.19 0.61", "O 1.16 -1.50 0.11", "O 1.46 1.14 0.02", "O 2.57 2.17 2.33", "O -2.84 2.49 2.37", "O -2.54 -2.98 2.35", "O 1.12 3.71 0.58", "W -2.62 2.61 0.69", "O -1.43 4.08 0.64", "W 2.68 2.52 0.67", "W 2.60 -2.60 0.68", "W -2.51 -2.68 0.69"]}}, "orbital_levels_from_the_vacuum_eV": {"about": "A thin slab's edges differ from a thick crystal's, and may be those of either face. An empty level within 1.2 eV of the vacuum is left out.", "r²SCAN+rVV10": {"clean_slab_over_the_whole_zone": {"highest_filled": -8.24, "lowest_empty": -6.9}, "free_adsorbate": {"highest_filled": -6.1, "lowest_empty": -1.57}, "clean_slab_on_the_mesh": {"highest_filled": -8.37, "lowest_empty": -6.31}, "with_the_adsorbate_on_the_mesh": {"highest_filled": -7.28, "lowest_empty": -5.22, "shares_of_those_on_the_adsorbate": [0.0, 0.0]}}, "HSE06": {"clean_slab_over_the_whole_zone": {"highest_filled": -8.99, "lowest_empty": -6.78}, "free_adsorbate": {"highest_filled": -7.01}, "clean_slab_on_the_mesh": {"highest_filled": -9.12, "lowest_empty": -6.17}, "with_the_adsorbate_on_the_mesh": {"highest_filled": -8.04, "lowest_empty": -5.08, "shares_of_those_on_the_adsorbate": [0.0, 0.0]}}}, "runs_below": "They are those on the slab with its adsorbate, and any that ran out of memory. The references' had like inputs, and are left out with their warnings. The first steps were stopped after six on purpose, which the DFT code can call a failure.", "run_times": ["relaxations with a learned potential, and not DFT (141 atoms): 47 s on one shared H100.", "search for poses with the learned potential PET-MAD-S 1.6.0 and D3 (141 atoms): 1,778 s on 16 vCPUs (AMD EPYC).", "r²SCAN+rVV10 first steps from several poses in the DFT code, 3 runs (141 atoms): 639 to 4,131 s each on 8 vCPUs (AMD EPYC, Intel Xeon).", "r²SCAN+rVV10 relaxation, 4 runs (141 atoms): 282 to 1,050 s each on 8 vCPUs (AMD EPYC, Intel Xeon).", "r²SCAN+rVV10 single point, 2 runs (141 atoms): 843 to 1,423 s each on 16 vCPUs (AMD EPYC, Intel Xeon).", "rev-vdW-DF2 and RPBE single points (141 atoms): 140 s on 8 vCPUs (AMD EPYC).", "HSE06 single point (141 atoms): 1,234 s on 16 vCPUs (AMD EPYC).", "run in the DFT code that needed more memory: 2,788 s on 16 vCPUs (Intel Xeon).", "ωB97M-V single point (141 atoms): 2,199 s on 32 vCPUs (AMD EPYC)."]}